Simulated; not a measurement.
{"formula": "Cs2HgSn3Se8", "space_group": "P2_12_12_1", "property": "relaxed structure and ground state", "method": {"name": "rev-vdW-DF2", "program": "VASP 6.6.1", "in_general": "The crystal is relaxed with density functional theory in VASP, a plane-wave PAW code, using rev-vdW-DF2, a nonlocal van der Waals functional, with spin. DFT starts from a learned potential's guess (PET-MAD or PET-OMat) where that lies near the starting structure, and from the starting structure too where the guess goes far. A few collinear magnetic orders are tried wherever a moment survives, and the relaxation keeps the starting symmetry unless such an order lowers it. All this is at 0 K, for perfectly ordered crystals, without zero-point energy, spin–orbit coupling or a Hubbard U. VASP gives the energies, forces and stresses, and our own optimiser moves the atoms and the cell, with the stress corrected for the finite cutoff."}, "structure": {"cell": {"a": 7.99, "b": 12.603, "c": 18.613}, "sites": [["Cs", "4a", 0.2382, 0.184, 0.1588], ["Cs", "4a", 0.2489, 0.1165, 0.5477], ["Hg", "4a", 0.0153, 0.9968, 0.346], ["Sn", "4a", 0.0083, 0.479, 0.6534], ["Sn", "4a", 0.2323, 0.4205, 0.9833], ["Sn", "4a", 0.2413, 0.439, 0.3244], ["Se", "4a", 0.0089, 0.1209, 0.9496], ["Se", "4a", 0.0181, 0.1116, 0.7381], ["Se", "4a", 0.0286, 0.871, 0.2277], ["Se", "4a", 0.0385, 0.8628, 0.4587], ["Se", "4a", 0.2356, 0.6374, 0.1613], ["Se", "4a", 0.2332, 0.624, 0.9576], ["Se", "4a", 0.2405, 0.8554, 0.8515], ["Se", "4a", 0.2455, 0.6425, 0.3507]], "relaxed_in": "rev-vdW-DF2", "starting_structure": "a measured one from the Crystallography Open Database", "before_relaxation": {"space_group": "P2_12_12_1", "cell": {"a": 7.92, "b": 12.666, "c": 18.538}, "sites": [["Cs", "4a", 0.2402, 0.1832, 0.1584], ["Cs", "4a", 0.2488, 0.1242, 0.5498], ["Hg", "4a", 0.0189, 0.9973, 0.3472], ["Sn", "4a", 0.01, 0.4798, 0.6531], ["Sn", "4a", 0.2326, 0.4255, 0.9847], ["Sn", "4a", 0.2382, 0.4464, 0.3223], ["Se", "4a", 0.0059, 0.1164, 0.9496], ["Se", "4a", 0.0127, 0.1059, 0.7381], ["Se", "4a", 0.027, 0.8781, 0.2291], ["Se", "4a", 0.0354, 0.8682, 0.4592], ["Se", "4a", 0.2345, 0.6315, 0.1593], ["Se", "4a", 0.2362, 0.6218, 0.9526], ["Se", "4a", 0.2376, 0.8602, 0.8518], ["Se", "4a", 0.2431, 0.6429, 0.3557]]}}, "values": {"volume_Å3_per_atom": 33.47, "density_g_per_cm3": 5.15, "formation_energy_eV_per_atom": -0.591, "band_gap_eV": 0.83, "least_direct_gap_eV": 0.83, "magnetic_order": "none"}, "measured": ["Measured at an unlisted temperature: a = 7.920 Å, b = 12.666 Å and c = 18.538 Å (Morris et al., Chemistry of Materials, 2013; COD 4001815). The relaxed volume is 0.8% larger. In the measured cell, the relaxed fractional coordinates put every atom within 0.11 Å of its measured place."], "notes_on_the_results": {"notes": ["Relaxed Cs₂HgSn₃Se₈: space group P2_12_12_1, 56 atoms in the primitive cell, 33.47 Å³ per atom, 5.15 g/cm³", "Neighbours: Cs1 has 11 Se at 3.63 to 4.47 Å, 1 Cs at 4.32 Å, 2 Sn at 4.42 and 4.45 Å and 1 Hg at 4.43 Å [1 more Se at 5.09 Å]. Cs2 has 9 Se at 3.67 to 4.14 Å. Hg has 4 Se (1 at 2.68, 2 at 2.70 and 1 at 2.72 Å) [HgSe₄ tetrahedron, angles 95 to 120°]. Sn1, Sn2 and Sn3 have 4 Se at 2.51 to 2.63 Å [SnSe₄ tetrahedron, angles 97 to 119°]. Se1, Se2 and Se6 have 2 Sn at 2.58 to 2.63 Å (83 to 100° apart) and 3 Cs at 3.68 to 4.46 Å. Se3 has 1 Sn at 2.51 Å, 1 Hg at 2.72 Å (Sn–Se–Hg 95°) and 3 Cs (1 at 3.79, 1 at 3.82 and 1 at 4.47 Å). Se4 has 1 Sn at 2.53 Å, 1 Hg at 2.70 Å (Sn–Se–Hg 95°) and 3 Cs (1 at 3.84, 1 at 3.97 and 1 at 4.17 Å). Se5 has 1 Sn at 2.52 Å, 1 Hg at 2.68 Å (Sn–Se–Hg 103°) and 1 Cs at 3.76 Å. Se7 has 1 Sn at 2.53 Å, 1 Hg at 2.70 Å (Sn–Se–Hg 98°) and 2 Cs at 3.63 and 3.67 Å. Se8 has 2 Sn at 2.60 and 2.61 Å (83° apart) and 2 Cs at 3.90 and 4.16 Å. The shortest Sn–Sn distance is 3.45 Å and Hg–Sn 3.85 Å.", "Formation energy: −0.591 eV per atom, from bcc Cs (space group Im-3m), β-Hg (space group I4/mmm; rev-vdW-DF2 puts this form 18 meV per atom lower than α-Hg), grey Sn (space group Fd-3m) and trigonal Se (space group P3_121).", "Magnetism: no moments survive from a start with parallel spins.", "Band gap (rev-vdW-DF2): 0.83 eV, direct, at Γ. The valence bands are as high at a point near k = (0, 0.33, 0), to within 0.01 eV. Here k is in the reciprocal axes of the conventional cell."]}, "run_times": {"this_calculation": ["The learned potential PET-MAD, first guess at the structure, which DFT may not use (56 atoms): 12 s on 4 vCPUs (AMD EPYC).", "VASP, rev-vdW-DF2 single point, 3 runs (56 atoms): from 22 min (4 k-points, spin-polarised, light settings) to 32 min (16 k-points) on 32 vCPUs (AMD EPYC), summing to 77 min.", "The learned potential PET-OMat, finite-difference Hessian to precondition DFT's relaxation, 2 runs (56 atoms): 18 to 20 s each on 4 vCPUs (AMD EPYC).", "VASP, rev-vdW-DF2 relaxation, 2 runs (56 atoms): 55 min (6 k-points, 4 steps) and 64 min (4 k-points, 6 steps) on 32 vCPUs (AMD EPYC).", "VASP, rev-vdW-DF2 single point with band energies (56 atoms, 12 k-points, bands at 50 k-points): 2.6 h on 32 vCPUs (AMD EPYC).", "Together these used 186 vCPU-hours."]}}